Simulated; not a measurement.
{"formula": "YRhIrB2", "space_group": "I-4m2", "property": "electric field gradients and quadrupole couplings", "method": {"name": "r²SCAN", "program": "dft", "known_error": "These runs use's own PAW data, which differ from the ground state's."}, "notes": ["The gradients are for atoms at rest. Vzz is the tensor's principal value of largest size. A coupling is the size of eQVzz/h, for the isotope's tabulated quadrupole moment Q (Stone, IAEA, INDC(NDS)-0833, 2021).", "Spin–orbit coupling is left out, which can move the gradients at and beside Ir. In our tests it moved some heavy elements' by next to nothing, and Bi's in Bi₂Se₃ by over half."], "caution": "Some of these results are doubtful; see the notes after them.", "values": {"sites": {"Y": {"Vzz_1e21_V_per_m2": -9.61, "asymmetry": 0.0}, "Rh": {"Vzz_1e21_V_per_m2": 7.41, "asymmetry": 0.0}, "Ir": {"Vzz_1e21_V_per_m2": 20.5, "asymmetry": 0.0, "Vzz_axis": "along c", "isotope": "191Ir", "quadrupole_coupling_size_MHz": 404, "highest_NQR_line_MHz": 202}, "B": {"Vzz_1e21_V_per_m2": 0.86, "asymmetry": 0.33, "isotope": "11B", "quadrupole_coupling_size_MHz": 0.848, "highest_NQR_line_MHz": 0.432}}}, "structure": {"cell": {"a": 3.833, "c": 9.445}, "sites": [["Y", "2a", 0, 0, 0], ["Rh", "2c", 0, 0.5, 0.25], ["Ir", "2d", 0, 0.5, 0.75], ["B", "4e", 0, 0, 0.3541]], "relaxed_in": "r²SCAN", "starting_structure": "a calculated one from the Alexandria database"}, "ground_state": {"method": "r²SCAN", "program": "dft", "energy_above_hull_meV_per_atom": 54, "magnetic_order": "none"}, "notes_on_the_results": {"notes": ["By Löwdin's projections in the DFT code, Ir's d orbitals hold 7.83 electrons, and dxy + dx²−y² − (dxz + dyz)/2 − dz² is −0.21, with z along the axis of Vzz. These counts move charge from anions to cations, so they compare only between sites with like neighbours, and to about 0.03 electron. A positive imbalance makes Vzz more positive, but uneven p orbitals, which aren't counted, often outweigh it.", "The gradient at Ir is less sure than the known error says.", "At Y, Rh and B, a coarser mesh of k-points may change the gradient by up to a quarter, or by 0.04 × 10²¹ V/m² where it is small."]}, "run_times": {"this_property": ["r²SCAN single point with electric field gradients (5 atoms, 5,400 k-points): 64 s on 4 vCPUs (Intel Xeon).", "r²SCAN single point with electric field gradients on a coarser k-mesh as a check (5 atoms, 3,087 k-points): 11 s on 4 vCPUs (Intel Xeon).", "r²SCAN single point (5 atoms, 1,600 k-points): 17 s on 4 vCPUs (AMD EPYC).", "Together these used 6.1 vCPU-minutes."]}}